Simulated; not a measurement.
{"formula": "AgNiCrF6", "space_group": "P-31c", "property": "effective masses", "method": {"name": "r²SCAN+U without spin–orbit coupling or phonons, as the bare bands' conductivity masses, averaged over each edge's carriers at 300 K", "program": "The DFT code and BoltzTraP2 26.3.1"}, "notes": ["A carrier's mass is the harmonic mean over directions.", "The distance to the next band is the least at one k-point, among the states within 0.1 eV of the edge.", "A density-of-states mass is that of one band with both spins which would hold as many carriers.", "The moments are held in their order, which a real crystal may have lost at 300 K. Another order, even of nearly the same energy, can halve or double a heavy mass.", "These masses can depend strongly on the U, and with the same U two codes differed by a quarter in one of our tests. Real carriers in such a crystal may hop as small polarons, which are left out.", "Coordinates of k are in the reciprocal axes of the conventional cell.", "The remaining notes are on the crystal's structure and ground state.", "In our tests on five chlorides and bromides, the gap in r²SCAN with a U was up to 1.5 eV too narrow. We have tested no fluoride, whose gap may be several eV too narrow.", "r²SCAN+U can choose the wrong magnetic order, or give one to a crystal that really has none."], "caution": "Some of these results are doubtful; see the notes after them.", "structure": {"cell": {"a": 5.212, "c": 10.395}, "sites": [["Ag", "2b", 0, 0, 0], ["Ni", "2c", "1/3", "2/3", 0.25], ["Cr", "2d", "2/3", "1/3", 0.25], ["F", "12i", 0.0134, 0.3723, 0.6485]], "relaxed_in": "r²SCAN+U (U = 2.4 eV on Ni and 1 eV on Cr)", "starting_structure": "a calculated one from the Alexandria database"}, "values": {"electron_mass_mₑ": 3.3, "electron_masses_by_direction_mₑ": {"in the ab plane": 3.9, "along c": 2.5}, "electron_density_of_states_mass_mₑ": 3.2, "effective_density_of_conduction_states_at_300_K_per_cm3": 1.4e+20, "conduction_bottom_at": "near k = (0.66, −0.33, 0.31)", "distance_to_the_next_conduction_band_of_its_spin_eV": 0.1, "distance_to_the_conduction_bottom_of_the_other_spin_eV": 0.43, "hole_mass_mₑ": 9.9, "hole_masses_by_direction_mₑ": {"in the ab plane": 14, "along c": 6.3}, "hole_density_of_states_mass_mₑ": 12, "effective_density_of_valence_states_at_300_K_per_cm3": 9.9e+20, "valence_top_at": "M", "distance_to_the_next_valence_band_of_its_spin_eV": 0.0, "distance_to_the_valence_top_of_the_other_spin_eV": 0.07}, "ground_state": {"method": "r²SCAN+U", "program": "dft", "energy_above_hull_meV_per_atom": 27, "magnetic_order": "ferrimagnetic", "kind_of_order_is_decided_in_this_method": false}, "notes_on_the_results": {"notes": ["The remaining notes are on the crystal's structure and ground state.", "The magnetic order is undecided, since the lowest states are too close to rank with confidence.", "The gap depends on the order: in r²SCAN+U and on the same k-points, another state, with opposed spins and no net moment, has a gap that is 0.16 eV wider."], "on_the_method": {"known_error": "We have no test on magnets or on bands as narrow as its electrons' and holes', whose masses depend strongly on the functional and the U, and whose real carriers often hop as small polarons."}}, "run_times": {"this_property": ["r²SCAN+U single point with band energies, 6 runs (18 atoms, 196 k-points, spin-polarised): from 11 s (bands at 1 k-point) to 59 s (bands at 320 k-points) on 16 vCPUs (AMD EPYC), summing to 3.2 min.", "BoltzTraP2, band interpolation and Boltzmann transport (18 atoms, 13 bands, 343 irreducible k-points): 10 s on 4 vCPUs (AMD EPYC).", "Together these used 51 vCPU-minutes."]}}